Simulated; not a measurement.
{"formula": "MnCl6F2", "space_group": "C2/m", "property": "electric field gradients and quadrupole couplings", "method": {"name": "r²SCAN+rVV10", "program": "dft", "known_error": "In our tests on 74 crystals, none a known magnet or with a U, 83 quadrupole couplings lay typically 10% from the measured ones, but small ones can be far off, and in four salts with nearly degenerate d orbitals Fe's Mössbauer splittings were mostly 1.6 to 3 times too large."}, "notes": ["The gradients are for atoms at rest. Vzz is the tensor's principal value of largest size. A coupling is the size of eQVzz/h, for the isotope's tabulated quadrupole moment Q (Stone, IAEA, INDC(NDS)-0833, 2021). A site's number counts its element's sites in the structure's order.", "The gradients are those of the magnetic state, whose order, uneven filling of the orbitals or slight distortion can give a site a gradient or an asymmetry that the structure's symmetry forbids. Where it makes a site's atoms differ, the largest is given. An NQR line leaves out the hyperfine field of that order, which would split it.", "The remaining notes are on the crystal's structure and ground state.", "Without a U, r²SCAN+rVV10 can turn an insulating oxide or halide with moments into a metal.", "r²SCAN+rVV10 can give a metal moments that are too large, or that the real one lacks, and can choose the wrong order."], "caution": "Some of these results are doubtful; see the notes after them.", "values": {"sites": {"Mn": {"Vzz_1e21_V_per_m2": -1.78, "asymmetry": 0.08, "isotope": "55Mn", "quadrupole_coupling_size_MHz": 14.2, "highest_NQR_line_MHz": 4.26}, "Cl1": {"Vzz_1e21_V_per_m2": 8.94, "asymmetry": 0.42, "Vzz_axis": "along b (towards a neighbouring Mn)", "isotope": "35Cl", "quadrupole_coupling_size_MHz": 17.7, "highest_NQR_line_MHz": 9.09}, "Cl2": {"Vzz_1e21_V_per_m2": 49.1, "asymmetry": 0.29, "Vzz_axis": "towards a neighbouring Cl", "isotope": "35Cl", "quadrupole_coupling_size_MHz": 97.1, "highest_NQR_line_MHz": 49.2}, "F": {"Vzz_1e21_V_per_m2": 10.9, "asymmetry": 0.64}}}, "structure": {"cell": {"a": 8.298, "b": 15.589, "c": 3.197, "beta": 111.04}, "sites": [["Mn", "2a", 0, 0, 0], ["Cl", "4g", 0, 0.1456, 0], ["Cl", "8j", 0.1296, 0.3469, 0.6268], ["F", "4i", 0.1568, 0, 0.7086]], "relaxed_in": "r²SCAN+rVV10", "starting_structure": "a calculated one from the Alexandria database"}, "ground_state": {"method": "r²SCAN+rVV10", "program": "dft", "energy_above_hull_meV_per_atom": 106, "magnetic_order": "ferromagnetic", "kind_of_order_is_decided_in_this_method": false}, "notes_on_the_results": {"notes": ["By Löwdin's projections, Cl1's p orbital along the axis of Vzz holds 1.70 electrons, and the two across it 1.83 each on average; Cl2's p orbital along the axis of Vzz holds 1.11 electrons, and the two across it 1.91 each on average. These counts move charge from anions to cations, so they compare only between sites with like neighbours, and to about 0.03 electron. In our tests such counts followed large changes of a gradient, but not always those of about 10%.", "At Mn and F, a coarser mesh of k-points may change the gradient by up to a quarter, or by 0.04 × 10²¹ V/m² where it is small.", "The remaining notes are on the crystal's structure and ground state.", "The crystal's relaxation began in space group P-1 with 9 atoms in the primitive cell, and ended within 0.03 Å of the higher symmetry of space group C2/m.", "The magnetic order is undecided, since the lowest states are too close to rank with confidence."]}, "run_times": {"this_property": ["r²SCAN+rVV10 single point with electric field gradients, 2 runs (9 atoms, spin-polarised): 1.9 min (980 k-points) and 5.1 min (2,340 k-points) on 16 vCPUs (Intel Xeon).", "r²SCAN+rVV10 single point (9 atoms, 504 k-points, spin-polarised): 87 s on 16 vCPUs (Intel Xeon).", "Together these used 2.2 vCPU-hours."]}}